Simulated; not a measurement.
{"formula": "Cs2CdCl4", "space_group": "I4/mmm", "property": "spin–orbit splittings at the band edges", "method": {"name": "r²SCAN with spin–orbit coupling", "program": "dft", "known_error": "In our tests on 11 semiconductors with no atom heavier than tellurium, r²SCAN's split-off energies were typically 5% under the measured ones (in Carrier and Wei, arXiv:cond-mat/0403409), while its gaps are usually too narrow, and its spin splittings have had only one test against measurement (Sakano et al., arXiv:1205.3005)."}, "notes": ["The bands, and so the gap, were made self-consistent with spin–orbit coupling, with no atom moved.", "The crystal has an inversion, which with time reversal keeps every level twofold, so no band's spins are split.", "Coordinates of k are in the reciprocal axes of the conventional cell.", "The remaining notes are on the crystal's structure and ground state.", "The gap of a halide in r²SCAN+rVV10 is typically 25 to 35% too narrow, by our tests."], "caution": "The crystal's structure or ground state is in some doubt; see the notes after the results.", "structure": {"cell": {"a": 5.232, "c": 16.853}, "sites": [["Cs", "4e", 0, 0, 0.358], ["Cd", "2a", 0, 0, 0], ["Cl", "4c", 0, 0.5, 0], ["Cl", "4e", 0, 0, 0.1545]], "relaxed_in": "r²SCAN+rVV10", "starting_structure": "a measured one from the Crystallography Open Database"}, "values": {"r²SCAN_gap_without_the_coupling_eV": 3.85, "r²SCAN_gap_with_the_coupling_eV": 3.84, "valence_top_at": "zone-boundary point k = (0.5, 0.5, 0)", "conduction_bottom_at": "Γ", "valence_spin_splitting_meV": 0, "valence_spin_splitting_coefficient_α_eV_Å": 0, "conduction_spin_splitting_meV": 0, "conduction_spin_splitting_coefficient_α_eV_Å": 0}, "measured": ["Measured on Cs2CdCl4 (Ruddlesden-Popper n=1, I4/mmm): optical gap 4.91 eV (nanostructure, 11 nm, diffuse reflectance UV-vis)."], "ground_state": {"method": "r²SCAN+rVV10", "program": "dft", "energy_above_hull_meV_per_atom": 0, "magnetic_order": "none"}, "notes_on_the_results": {"notes": ["Without the coupling, neither edge is a threefold level that lies clear of the other bands, so no split-off energy is given.", "The remaining notes are on the crystal's structure and ground state.", "Learned potentials relaxed some other structures of this formula and put them higher, and DFT didn't calculate them, so one may still be lower."]}, "run_times": {"this_property": ["r²SCAN single point, 2 runs (7 atoms): 6 s (36 k-points) and 8 s (147 k-points) on 4 vCPUs (AMD EPYC).", "r²SCAN single point with band energies, 2 runs (7 atoms, 36 k-points): 7 s (bands at 14 k-points) and 9 s (bands at 50 k-points) on 4 vCPUs (AMD EPYC).", "r²SCAN+SOC single point with band energies (7 atoms, 36 k-points, with a search for the band edges over many further k-points): 8 s on 16 vCPUs (AMD EPYC).", "Together these used 4.1 vCPU-minutes."]}}